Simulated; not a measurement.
{"formula": "CaCuIn3", "space_group": "I4mm", "property": "electric field gradients and quadrupole couplings", "method": {"name": "r²SCAN", "program": "our DFT code", "known_error": "In our tests on 74 crystals, 83 quadrupole couplings of various elements lay typically 10% from the measured ones, and within 25% four times in five, though small ones can be far off."}, "notes": ["The gradients are for atoms at rest. Vzz is the tensor's principal value of largest size. A coupling is the size of eQVzz/h, for the isotope's tabulated quadrupole moment Q (Stone, IAEA, INDC(NDS)-0833, 2021). A site's number counts its element's sites in the structure's order.", "Spin–orbit coupling is left out, which can move the gradients at and beside In. In our tests it moved some heavy elements' by next to nothing, and Bi's in Bi₂Se₃ by over half.", "At Ca, In1 and In2, a coarser mesh of k-points may change the gradient by up to a quarter, or by 0.04 × 10²¹ V/m² where it is small."], "values": {"sites": {"Ca": {"Vzz_1e21_V_per_m2": 1.43, "asymmetry": 0.0, "isotope": "43Ca", "quadrupole_coupling_size_MHz": 1.41, "highest_NQR_line_MHz": 0.302}, "Cu": {"Vzz_1e21_V_per_m2": -2.03, "asymmetry": 0.0, "Vzz_axis": "along c (towards a neighbouring In)", "isotope": "63Cu", "quadrupole_coupling_size_MHz": 10.8, "highest_NQR_line_MHz": 5.41}, "In1": {"Vzz_1e21_V_per_m2": -9.35, "asymmetry": 0.0, "isotope": "115In", "quadrupole_coupling_size_MHz": 174, "highest_NQR_line_MHz": 29.1}, "In2": {"Vzz_1e21_V_per_m2": 5.67, "asymmetry": 0.55, "isotope": "115In", "quadrupole_coupling_size_MHz": 106, "highest_NQR_line_MHz": 17.2}}}, "structure": {"cell": {"a": 4.423, "c": 12.102}, "sites": [["Ca", "2a", 0, 0, 0], ["Cu", "2a", 0, 0, 0.397], ["In", "2a", 0, 0, 0.606], ["In", "4b", 0, 0.5, 0.2742]], "relaxed_in": "r²SCAN", "starting_structure": "a guess, made by putting other elements into a structure that a learned potential had relaxed, and scaling its cell"}, "ground_state": {"method": "r²SCAN", "program": "our DFT code", "energy_above_hull_meV_per_atom": 45, "magnetic_order": "none"}, "repeats": [{"of": "a calculation of field gradients", "report": ["Electric field gradients at Cu, by VASP in r²SCAN, for the crystal at rest. Vzz is the tensor's principal value of largest size, in 10²¹ V/m², and η its asymmetry. C_Q is the size of eQVzz/h, for ⁶³Cu, which has spin 3/2 and Q = −220 mb. Every atom is held where it was in our DFT code's calculation of the field gradients.", "Cu: Vzz = −2.11 along c (towards a neighbouring In) and η = 0, so ⁶³Cu has C_Q = 11.3 MHz and its NQR line at 5.63 MHz.", "Vzz at other sites: Ca +1.40, In1 −8.79, In2 +5.05.", "Spin–orbit coupling is left out, which can move the gradients at and beside In.", "In our tests in r²SCAN, gradients of over 10²¹ V/m² differed between the two codes by 2.5% in the median, and by 14% or more at one site in ten.", "The number of sites follows from the structure, which the repeat holds, so it isn't checked."]}], "notes_on_the_results": {"notes": ["By Löwdin's projections, Cu's d orbitals hold 9.75 electrons, and dxy + dx²−y² − (dxz + dyz)/2 − dz² is 0.00, with z along the axis of Vzz. These counts move charge from anions to cations, so they compare only between sites with like neighbours, and to about 0.03 electron. A positive imbalance makes Vzz more positive, but uneven p orbitals, which aren't counted, often outweigh it."]}, "run_times": {"this_property": ["Our DFT code, r²SCAN single point with electric field gradients (5 atoms, 4,000 k-points): 16 s on 16 vCPUs (AMD EPYC).", "Our DFT code, r²SCAN single point with electric field gradients (5 atoms, 1,600 k-points): 22 s on 4 vCPUs (AMD EPYC).", "Our DFT code, r²SCAN single point (5 atoms, 864 k-points): 21 s on 4 vCPUs (AMD EPYC).", "Together these used 7.1 vCPU-minutes."]}}